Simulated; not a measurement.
{"formula": "BaAg(CO3)2", "space_group": "C2/c", "property": "magnetic ordering temperature, exchange couplings and magnons", "method": {"name": "r²SCAN fit to collinear orders' energies, with a classical Monte Carlo", "program": "The DFT code and UppASD 6.0.2", "known_error": "Our tests had too few crystals with such spins to give its error."}, "notes": ["These values belong to the calculated collinear order, which may well not be the real one, and another order would have others.", "The couplings are from the energies of collinear orders, with the relaxed crystal held. 14 runs were made, in cells of up to 40 atoms. The k-meshes have 40 to 75 points.", "The magnons are from linear spin-wave theory without anisotropy.", "The Curie–Weiss temperature is much rougher than an ordering temperature, and can have the wrong sign where couplings compete.", "A coupling's neighbours are the number of such pairs that an atom of its first site has, on average.", "With the same couplings, quantum spins S would have mean-field and Curie–Weiss temperatures (S + 1)/S times as large as these classical ones.", "The remaining notes are on the crystal's structure and ground state.", "r²SCAN can choose the wrong magnetic order, or give one to a crystal that really has none."], "caution": "The crystal's structure or ground state is in some doubt; see the notes after the results.", "structure": {"cell": {"a": 8.801, "b": 9.306, "c": 6.507, "beta": 104}, "sites": [["Ag", "4e", 0, 0.1065, 0.25], ["Ba", "4e", 0, 0.6662, 0.25], ["C", "8f", 0.2224, 0.3682, 0.3239], ["O", "8f", 0.1383, 0.5775, -0.0655], ["O", "8f", 0.1383, 0.0863, 0.6731], ["O", "8f", 0.1776, 0.2566, 0.201]], "relaxed_in": "r²SCAN", "starting_structure": "a calculated one from the Alexandria database"}, "values": {"neel_temperature_K": 30, "mean_field_temperature_K": 43, "curie_weiss_temperature_K": -18, "model_keeps_the_order": true, "magnon_bandwidth_meV": 29, "fastest_magnon_speed_km_per_s": 12, "slowest_magnon_speed_km_per_s": 4.0, "mean_spins_with_what_they_induce_μB": {"Ag": 1.0}, "chief_couplings": [{"pair": "Ag–Ag", "distance_Å": 3.81, "neighbours": 2, "spins": "opposed", "J_meV": -0.1}, {"pair": "Ag–Ag", "distance_Å": 5.49, "neighbours": 2, "spins": "parallel", "J_meV": 1.72}, {"pair": "Ag–Ag", "distance_Å": 6.4, "neighbours": 4, "spins": "opposed", "J_meV": -1.9}, {"pair": "Ag–Ag", "distance_Å": 6.63, "neighbours": 2, "spins": "parallel", "J_meV": -0.13}]}, "ground_state": {"method": "r²SCAN", "program": "dft", "energy_above_hull_meV_per_atom": 34, "magnetic_order": "antiferromagnetic"}, "notes_on_the_results": {"notes": ["They are fitted to E = −Σ J e·e over pairs of unit vectors, so a positive J favours parallel spins. There are 5 couplings, out to 6.6 Å, which take in those of longer bonds. Of the couplings, 1 is too small to tell from none, and taken as none. The fit misses the energies by 0.10 meV per spin, where those energies span 11 meV per spin. Divalent silver is like divalent copper, for which KCuF₃ came out over four times too warm, and it has hardly been tested here.", "All of one atom's couplings add up to: Ag +11.0 meV. In such a sum each counts as positive where it favours this order. In the model, parallel spins lie 7.8 meV per spin above this order, with the structure held.", "In the model this order is stable against every small turn, so no spiral, canting or other order lies lower.", "The remaining notes are on the crystal's structure and ground state.", "The crystal's relaxation moved far from the starting structure.", "Without a U, the gap in r²SCAN of a compound with moments on an open d shell can be several times too narrow."]}, "run_times": {"this_property": ["r²SCAN single point, 14 runs (spin-polarised): from 6 s (20 atoms, 75 k-points) to 32 s (40 atoms, 48 k-points) on 16 vCPUs (AMD EPYC), summing to 5.2 min.", "UppASD, classical Heisenberg Monte Carlo temperature scan with the model's ground state and spin waves (4 spins and 20 couplings per cell, supercells of some thousands of spins): 18 s on 16 vCPUs (Intel Xeon).", "Together these used 87 vCPU-minutes."]}}